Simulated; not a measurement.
{"material": "amorphous Ta₉₁Nb₉ oxide", "family": "optical oxide films and glasses", "design": {"base": "Ta", "second": "Nb", "second_percent": 9, "third": null, "third_percent": 0, "fourth": null, "fourth_percent": 0}, "nominal_atomic_percent": {"Nb": 2.57, "O": 71.43, "Ta": 26.0}, "method": "One cell of this glass, which learned potentials quenched from the melt and DFT then relaxed. One cell's values scatter about the glass's. Springs kept the hot anions from pairing. So fast a quench leaves more disorder than a real glass has, and the composition may really crystallise or unmix. VASP then calculated the cells in r²SCAN+rVV10 at one k-point, without spin. A cell counts as relaxed if no force is over 0.15 eV/Å. A learned potential proposes how the ions follow a strain or a field, and directions in which it slides are pinned. That can leave one cell's modulus a fifth too high. The moduli are Voigt's averages, an upper bound. Neighbours are counted within 1.32 times the cation's usual distance to its three nearest anions, and their means are over the cations. The mean bond length averages each kind of bond's median. The formation energy is from the elements' crystals and molecules, whose runs had their own cutoff and k-meshes, with no correction. The electrons' responses are plain r²SCAN's. The spectrum is of independent electrons on a finer mesh, with the empty bands raised by HSE06's shift. Tauc's line is fitted where α is 30,000 to 200,000 per cm, and no gap is given where it ends well below the cells' lowest transitions. The index is at 633 nm, from ε∞ in a finite field, with that spectrum's dispersion.", "check_against_measurements": {"summary": "Against measurements on dense films and bulk glasses of oxides and oxynitrides, this method's mean error, and its root-mean-square error in a change, were: density 1% low and 5% (45 cases); Young's modulus 18% low and 21% (29 cases); index 1% high and 3% (34 cases); dielectric constant κ 3% low and 37% (76 cases); Tauc gap 13% low and 23% (31 cases, and 1 with no value). Over amorphous materials of all sorts, they were 1% high and 2% for 50 bond lengths, and 1% high and 13% for 53 coordination numbers. No formation energy or thermal conductivity was compared.", "properties": {"density": {"bar": "met", "least_change_taken_as_resolved": "12%"}, "Young's modulus": {"bar": "missed, with an error in a change of 21% (23% among films), against a bar of 11% and 64% for predicting no change", "least_change_taken_as_resolved": "26%"}, "refractive index": {"bar": "missed, with an error in a change of 4.1% among films, against a bar of 3.5% and 19% for predicting no change", "least_change_taken_as_resolved": "7%"}, "dielectric constant κ": {"bar": "missed, with an error in a change of 37% (45% among films), against a bar of 15% and 90% for predicting no change", "least_change_taken_as_resolved": "57%"}, "Tauc gap": {"bar": "missed, with an error in a change of 23%, against a bar of 9% and 39% for predicting no change", "least_change_taken_as_resolved": "26%"}, "mean bond length": {"bar": "missed, with an error in a change of 2.7% among films, against a bar of 2% and 22% for predicting no change", "least_change_taken_as_resolved": "4%"}, "mean coordination number": {"bar": "missed, with an error in a change of 13% (15% among films), against a bar of 10% and 69% for predicting no change", "least_change_taken_as_resolved": "17%"}}}, "atoms_in_the_cell": {"Nb": 3, "O": 70, "Ta": 25}, "density_g_per_cm3": 7.551, "youngs_modulus_gpa": 106.017, "mean_coordination": 5.821, "mean_bond_length_angstrom": 1.976, "formation_energy_ev_per_atom": -3.02, "bulk_modulus_gpa": 84.014, "shear_modulus_gpa": 41.102, "failures": [], "structure_from_the_learned_potential": {"cubic_cell_side_angstrom": 11.011, "positions_angstrom": {"Nb": [[9.653, 5.053, 3.43], [9.298, 9.068, 7.12], [2.652, 2.536, 0.802]], "O": [[3.778, 8.788, 5.786], [3.402, 10.18, 8.073], [10.436, 3.956, 9.689], [1.039, 8.606, 3.562], [8.208, 9.037, 8.66], [3.489, 0.163, 3.824], [3.824, 1.07, 1.079], [10.297, 2.267, 7.529], [1.382, 1.313, 8.492], [8.863, 3.587, 2.49], [7.547, 2.837, 8.522], [2.776, 0.909, 6.345], [5.005, 5.33, 4.988], [10.251, 7.492, 7.986], [5.437, 10.852, 5.727], [10.385, 6.184, 4.907], [6.438, 6.426, 1.635], [2.122, 6.338, 4.258], [6.835, 2.305, 0.178], [5.979, 3.922, 2.098], [1.172, 5.514, 8.38], [9.138, 6.262, 2.093], [0.172, 6.713, 10.539], [3.799, 3.05, 4.749], [1.023, 1.788, 0.301], [1.011, 2.487, 5.451], [3.027, 3.93, 7.098], [9.854, 1.022, 10.152], [8.39, 7.568, 6.195], [6.852, 4.162, 6.333], [6.268, 4.934, 10.421], [4.067, 9.015, 2.548], [8.783, 6.09, 10.194], [2.126, 3.442, 9.896], [10.585, 10.326, 1.897], [5.058, 4.342, 8.366], [4.437, 3.285, 0.004], [0.417, 4.971, 2.717], [9.037, 10.841, 4.008], [7.972, 1.573, 6.0], [4.762, 1.671, 9.017], [7.648, 5.807, 4.174], [5.674, 7.88, 4.278], [1.598, 7.832, 6.668], [1.787, 7.295, 1.331], [10.328, 8.842, 5.237], [0.875, 0.227, 4.658], [10.637, 10.553, 7.099], [6.067, 10.666, 8.206], [9.13, 4.047, 5.251], [2.173, 9.794, 0.532], [6.759, 6.273, 7.62], [2.094, 2.321, 2.64], [4.165, 6.061, 2.441], [10.69, 9.524, 10.396], [8.608, 0.988, 1.568], [7.959, 10.018, 6.205], [5.084, 8.258, 8.541], [5.017, 9.721, 10.85], [3.901, 5.817, 10.249], [2.845, 4.436, 1.362], [6.868, 1.724, 3.612], [6.312, 10.183, 3.513], [6.579, 7.528, 10.278], [8.639, 8.68, 0.85], [9.189, 5.028, 7.545], [7.546, 10.581, 10.652], [5.3, 2.158, 6.586], [2.131, 8.216, 9.241], [3.804, 6.423, 7.798]], "Ta": [[10.773, 10.087, 3.749], [7.463, 2.433, 2.025], [6.541, 9.452, 9.523], [0.757, 7.474, 5.068], [10.339, 5.9, 9.015], [4.627, 9.674, 4.322], [0.761, 1.056, 6.73], [7.347, 0.14, 4.788], [3.834, 10.192, 1.13], [5.533, 6.348, 8.974], [0.155, 2.259, 9.636], [2.109, 5.898, 2.435], [8.6, 3.013, 6.877], [2.519, 1.774, 4.415], [5.842, 6.252, 3.589], [3.261, 8.347, 7.602], [9.315, 10.627, 0.389], [4.909, 4.939, 0.891], [2.823, 4.801, 8.753], [8.04, 6.974, 0.63], [1.077, 8.355, 10.727], [4.562, 0.561, 7.423], [8.056, 5.782, 6.168], [4.802, 3.893, 6.269], [6.021, 2.961, 9.638]]}}, "structure_relaxed_by_dft": {"cubic_cell_side_angstrom": 10.92, "positions_angstrom": {"Nb": [[9.581, 4.882, 3.472], [9.041, 9.098, 7.038], [2.62, 2.525, 0.765]], "O": [[3.666, 8.654, 5.766], [3.346, 10.123, 8.027], [10.387, 3.937, 9.658], [0.936, 8.425, 3.605], [8.141, 8.981, 8.689], [3.447, 0.072, 3.538], [3.822, 1.129, 1.049], [10.265, 2.243, 7.454], [1.451, 1.258, 8.38], [8.727, 3.727, 2.204], [7.461, 2.673, 8.393], [2.812, 0.825, 6.185], [5.013, 5.269, 4.954], [9.69, 7.089, 7.553], [5.372, 10.695, 5.637], [10.133, 6.146, 5.066], [6.428, 6.391, 1.648], [2.075, 6.279, 4.398], [6.748, 2.244, 0.161], [5.902, 3.918, 2.11], [1.156, 5.518, 8.295], [9.143, 6.339, 2.141], [0.042, 6.878, 10.268], [3.843, 2.963, 4.658], [1.036, 1.679, 0.239], [1.077, 2.472, 5.369], [3.064, 3.854, 7.014], [9.73, 1.068, 9.994], [7.966, 7.791, 5.927], [7.012, 4.223, 6.231], [6.23, 4.869, 10.341], [3.858, 8.699, 2.626], [8.668, 5.908, 10.13], [2.095, 3.441, 9.789], [10.523, 10.146, 1.849], [5.125, 4.332, 8.225], [4.385, 3.3, 10.893], [0.463, 4.897, 2.829], [8.773, 10.433, 3.887], [8.094, 1.582, 5.664], [4.632, 1.74, 8.868], [7.686, 5.738, 4.233], [5.723, 7.813, 4.286], [1.465, 7.858, 6.808], [1.646, 7.194, 1.351], [10.2, 8.764, 5.292], [0.791, 0.219, 4.582], [10.514, 10.47, 7.065], [5.959, 10.57, 8.229], [9.301, 3.779, 4.95], [2.214, 9.783, 0.675], [6.947, 6.259, 7.703], [2.032, 2.324, 2.588], [4.154, 6.036, 2.499], [10.683, 9.601, 10.238], [8.657, 1.051, 1.588], [7.821, 10.21, 6.318], [5.053, 8.211, 8.515], [5.034, 9.655, 0.082], [3.884, 5.779, 10.14], [2.818, 4.443, 1.39], [6.745, 1.726, 3.528], [6.103, 10.14, 3.322], [6.518, 7.456, 10.247], [8.584, 8.658, 0.738], [9.276, 4.735, 7.408], [7.467, 10.632, 10.601], [5.442, 2.109, 6.468], [2.243, 8.141, 9.335], [3.826, 6.365, 7.696]], "Ta": [[10.624, 9.919, 3.706], [7.405, 2.434, 1.943], [6.458, 9.385, 9.598], [0.673, 7.37, 5.203], [10.188, 5.752, 8.943], [4.537, 9.444, 4.273], [0.734, 1.032, 6.65], [7.177, 0.161, 4.646], [3.835, 10.155, 1.396], [5.556, 6.308, 8.907], [0.189, 2.215, 9.49], [2.112, 5.887, 2.536], [8.475, 2.985, 6.759], [2.512, 1.723, 4.322], [5.917, 6.175, 3.581], [3.218, 8.285, 7.627], [9.255, 10.585, 0.353], [4.838, 4.938, 0.909], [2.812, 4.796, 8.641], [8.08, 6.897, 0.693], [1.087, 8.395, 10.733], [4.533, 0.553, 7.335], [8.257, 6.006, 6.237], [4.831, 3.825, 6.181], [5.955, 2.951, 9.529]]}}, "run_times": ["melt and quench on the learned potential PET-MAD-S 1.6 (with VASP's single points, to correct its pressure), 6 runs (98 atoms): 4,353 to 9,616 s each on 4 vCPUs (AMD EPYC, Intel Xeon).", "r²SCAN+rVV10 relaxation in VASP, 6 runs (98 atoms): 650 to 2,480 s each on 16 vCPUs (AMD EPYC, Intel Xeon).", "r²SCAN response to a field in VASP, 4 runs (98 atoms): 1,392 to 2,881 s each on 16 vCPUs (AMD EPYC, Intel Xeon).", "r²SCAN+rVV10 force constants in VASP, 4 runs (98 atoms): 490 to 1,054 s each on 16 vCPUs (AMD EPYC, Intel Xeon).", "r²SCAN+rVV10 elastic constants in VASP, 5 runs (98 atoms): 832 to 1,708 s each on 16 vCPUs (AMD EPYC, Intel Xeon).", "HSE06 levels in VASP, 4 runs (98 atoms): 247 to 355 s each on 16 vCPUs (AMD EPYC, Intel Xeon).", "r²SCAN optical spectrum in VASP, 4 runs (98 atoms): 523 to 988 s each on 16 vCPUs (AMD EPYC, Intel Xeon).", "r²SCAN+rVV10 elastic constants in VASP, with no result: 1,549 s on 16 vCPUs (AMD EPYC)."]}